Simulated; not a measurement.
{"formula": "Ba2ZnAlF9", "space_group": "Pnma", "property": "Bader charges", "method": {"name": "r²SCAN, with Bader's analysis of the density", "program": "our DFT code", "known_error": "In our tests on over 100 crystals, our DFT code's and VASP's mean charges of an element differed by 0.01 e in the median, and by about 0.3 e at most, in perchlorates, where our DFT code's match a calculation with all the electrons."}, "notes": ["Sites are numbered by element in the order of the structure's list, and are given only where an element's atoms differ by 0.05 e or more.", "A Bader charge is not an oxidation state: in a salt it's usually smaller, and in an alloy it also counts how the atoms share the space.", "Our own script averages the atoms' charges, and gives any maximum of the density on a bond between two like atoms of a non-metal or metalloid to those atoms.", "The remaining notes are on the crystal's structure and ground state.", "The gap of a halide in r²SCAN is typically 25 to 35% too narrow, by our tests."], "structure": {"cell": {"a": 17.698, "b": 5.543, "c": 7.365}, "sites": [["Ba", "4c", 0.0347, 0.25, 0.2133], ["Ba", "4c", 0.2834, 0.25, 0.437], ["Zn", "4c", 0.0907, 0.25, 0.7336], ["Al", "4c", 0.3751, 0.25, 0.9146], ["F", "4c", 0.1988, 0.25, 0.7265], ["F", "4c", 0.297, 0.25, 0.0645], ["F", "4c", 0.4626, 0.25, 0.7717], ["F", "8d", 0.0759, 0.5173, 0.5472], ["F", "8d", 0.0819, 0.5002, 0.9231], ["F", "8d", 0.1628, 0.5154, 0.2744]], "relaxed_in": "r²SCAN", "starting_structure": "a calculated one from the Materials Project"}, "values": {"mean_charges_e": {"Ba": 1.76, "Zn": 1.5, "Al": 2.63, "F": -0.85}, "charges_of_unlike_sites_e": {"F1": -0.81, "F2": -0.88, "F3": -0.86, "F4": -0.86, "F5": -0.81, "F6": -0.88}, "mean_basin_volumes_Å3": {"Ba": 23.2, "Zn": 8.5, "Al": 3.0, "F": 13.6}}, "ground_state": {"method": "r²SCAN", "program": "our DFT code", "energy_above_hull_meV_per_atom": 5, "magnetic_order": "none"}, "run_times": {"this_property": ["Our DFT code, r²SCAN single point with Bader charges (52 atoms, 64 k-points): 31 s on 16 vCPUs (AMD EPYC)."]}}